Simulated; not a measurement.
{"formula": "V3Au2", "space_group": "I4/mmm", "property": "surface energy and work function", "of": {"face": "(1 0 1)", "terminations": ["half a plane of Au, with V at 0.58 Å beneath it as cut", "half a plane of Au, with V at 0.68 Å beneath it as cut"]}, "method": {"name": "r²SCAN on a slab", "program": "dft", "known_error": "In our r²SCAN tests on four faces of Fe and Ni, work functions were 0.25 to 1.0 eV too low, and Fe's mean surface energy matched measurement; other magnets' are untested."}, "notes": ["The slab was started in the crystal's magnetic order, and no other was tried at the face.", "The surface stress is rough: in our test on one face of a metal, it went from 0.8 to 1.9 N/m with the mesh and the thickness.", "The moments are sizes, for each element's outermost atoms, however deep those lie. Each is within a sphere whose radius is about 0.4 of its atom's shortest bond, so a change in that bond at the face changes the value by that alone.", "The cut leaves half of one plane on each side, and a face that ends in a whole plane can have very different values.", "The slab's two sides differ, so its energy and stress are their means, and any pair of numbers is in the order of the terminations.", "The slab is bare and stoichiometric. A learned potential (PET-OMat) chose its cut and starting positions, from which r²SCAN relaxed it, with its middle held. A reconstruction may have been missed, and no other thickness was tried.", "The values leave out spin–orbit coupling.", "The remaining notes are on the crystal's structure and ground state.", "r²SCAN can give a metal moments that are too large, or that the real one lacks, and can choose the wrong order."], "values": {"mean_surface_energy_J_per_m2": 1.87, "work_function_eV": [3.96, 4.06], "mean_tensile_surface_stress_averaged_over_directions_N_per_m": 1.5, "outer_atoms_move_out_from_slab_middle_A": [{"Au": -0.1}, {"Au": 0.06}], "moment_within_spheres_of_topmost_atoms_μB": [{"V": 1.75}, {"V": 2.07}], "their_moment_within_spheres_in_the_crystal_μB": [{"V": 0.0}, {"V": 1.48}]}, "structure": {"cell": {"a": 3.114, "c": 15.664}, "sites": [["V", "2a", 0, 0, 0], ["V", "4e", 0, 0, 0.4126], ["Au", "4e", 0, 0, 0.1897]], "relaxed_in": "r²SCAN", "starting_structure": "a calculated one from the Open Quantum Materials Database", "slab": {"atoms": 80, "thickness_A": 12.2, "surface_cell": {"a": 6.23, "b": 16.27, "gamma": 79.0}}}, "ground_state": {"method": "r²SCAN", "program": "dft", "energy_above_hull_meV_per_atom": 16, "magnetic_order": "antiferromagnetic"}, "notes_on_the_results": {"notes": ["The cut breaks 28.2 V–V (2.59 to 3.11 Å), 18.1 V–Au (2.72 to 2.97 Å) and 16.1 Au–Au (2.90 to 3.11 Å) bonds per nm², for the two new faces together.", "Another cut of this face gives 1.8 J/m², as the mean of its two sides."]}, "run_times": {"this_property": ["The learned potential PET-OMat, first guess at the structure, which DFT may not use (10 atoms): 9 s on 4 vCPUs (AMD EPYC).", "The learned potential PET-OMat, screening and relaxations of candidate slabs, 3 runs (at most 96 atoms): from 72 s (1 face) to 3.0 min (14 faces) on 16 vCPUs (AMD EPYC), summing to 5.4 min.", "r²SCAN relaxation in a fixed cell, 5 runs (spin-polarised, cell with vacuum): from 88 s (20 atoms, 81 k-points, 5 steps) to 27 min (80 atoms, 18 k-points, 6 steps) on 16 vCPUs (Intel Xeon), summing to 72 min.", "r²SCAN single point, 10 runs (spin-polarised): from 58 s (20 atoms, 169 k-points, cell with vacuum) to 19 min (80 atoms, 36 k-points, cell with vacuum) on 16 vCPUs (Intel Xeon), summing to 64 min.", "Together these used 38 vCPU-hours.", "These runs were for 5 cuts of its faces together."]}}